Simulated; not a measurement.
{"series": "Capture at the (-1/-2) level of Mg_In in bixbyite In₂O₃, alone and with a neighbouring defect", "what_changes": "the neighbour", "about": "These values are gathered from the members' own records, and the series may have further members that aren't given here. A pair of members is compared in the methods that have both. The methods disagree on it if two put it in opposite orders, each by more than any stated margin, and it's otherwise too close to tell if one is within that margin. Signs are counted likewise. A percentage is null where the mean size is within the margin. Agreement between methods doesn't show that they're right.", "quantities": [{"quantity": "the level above the valence band, in eV", "methods_and_checks": ["DFT, in supercells of 120 to 224 sites, with the screened hybrid HSE06, r²SCAN with 1/ε∞ of exact exchange (DD-r²SCAN), the middle-range hybrid HISS and plain r²SCAN. Each has its own band edges and its own curves, along the line between the two charges' minima. A small v is a vacancy. HSE06's levels passed their lab check, missing 55 measured ones, mostly in Si, Ge and GaN, by 0.13 eV on average (10% of the gap), while HISS's and r²SCAN's failed it. HSE06's differences within a host missed by 0.14 eV, nearly their own mean size, its only three in oxides were about 0.4 eV too shallow, and no gate oxide or silicon nitride was checked."], "members": [{"member": "Mg_In–F_i", "note": "It lies on site 1 of In's 2 kinds (6 O at a mean 2.18 Å in the crystal). Its own record has further notes. The search for starts, in HSE06 or r²SCAN, met a state well under its own lowest Mg_In–F_i(-1), at this charge or another, in which the host had rearranged further or another defect had formed. That state wasn't taken as a start.", "HSE06": 1.69, "DD-r²SCAN": 2.27, "HISS": 2.25, "r²SCAN": 0.98}, {"member": "Mg_In–Mg_In", "note": "It lies on site 1 of In's 2 kinds (6 O at a mean 2.18 Å in the crystal) and site 2 of In's 2 kinds (6 O at a mean 2.19 Å in the crystal). -1 is never the stable charge. Its own record has further notes.", "HSE06": 1.39, "DD-r²SCAN": 1.95, "HISS": 1.9, "r²SCAN": 0.77}], "agreement": {"margin": 0.03, "all methods": {"on_each_member's_sign": {"agree": 2, "disagree": 0}, "on_each_pair's_order": {"agree": 1, "disagree": 0}}, "DD-r²SCAN against HSE06": {"on_each_member's_sign": {"agree": 2, "disagree": 0}, "on_each_pair's_order": {"agree": 1, "disagree": 0}, "mean_difference": 0.57, "mean_absolute_difference_as_percent_of_the_mean_size": 37.0, "mean_absolute_difference_in_changes_between_members_as_percent_of_their_mean_size": 6.7}, "HISS against HSE06": {"on_each_member's_sign": {"agree": 2, "disagree": 0}, "on_each_pair's_order": {"agree": 1, "disagree": 0}, "mean_difference": 0.535, "mean_absolute_difference_as_percent_of_the_mean_size": 34.7, "mean_absolute_difference_in_changes_between_members_as_percent_of_their_mean_size": 16.7}, "r²SCAN against HSE06": {"on_each_member's_sign": {"agree": 2, "disagree": 0}, "on_each_pair's_order": {"agree": 1, "disagree": 0}, "mean_difference": -0.665, "mean_absolute_difference_as_percent_of_the_mean_size": 43.2, "mean_absolute_difference_in_changes_between_members_as_percent_of_their_mean_size": 30.0}}}, {"quantity": "the mean of the two charges' relaxation energies, in eV", "methods_and_checks": ["DFT, in supercells of 120 to 224 sites, with the screened hybrid HSE06, r²SCAN with 1/ε∞ of exact exchange (DD-r²SCAN), the middle-range hybrid HISS and plain r²SCAN. Each has its own band edges and its own curves, along the line between the two charges' minima. A small v is a vacancy. These missed their lab check: 20 in HSE06, mostly in GaN, were too large by 0.17 eV on average (53% of their mean), as an offset and not a factor, though changes within a host were good to 28%."], "members": [{"member": "Mg_In–F_i", "note": "It lies on site 1 of In's 2 kinds (6 O at a mean 2.18 Å in the crystal). Its own record has further notes. r²SCAN's rests on an extended curve.", "HSE06": 1.49, "DD-r²SCAN": 1.63, "HISS": 1.75, "r²SCAN": 1.14}, {"member": "Mg_In–Mg_In", "note": "It lies on site 1 of In's 2 kinds (6 O at a mean 2.18 Å in the crystal) and site 2 of In's 2 kinds (6 O at a mean 2.19 Å in the crystal). -1 is never the stable charge. Its own record has further notes. r²SCAN's rests on an extended curve.", "HSE06": 1.12, "DD-r²SCAN": 1.28, "HISS": 1.44, "r²SCAN": 0.72}], "agreement": {"margin": 0.03, "all methods": {"on_each_member's_sign": {"agree": 2, "disagree": 0}, "on_each_pair's_order": {"agree": 1, "disagree": 0}}, "DD-r²SCAN against HSE06": {"on_each_member's_sign": {"agree": 2, "disagree": 0}, "on_each_pair's_order": {"agree": 1, "disagree": 0}, "mean_absolute_difference_as_percent_of_the_mean_size": 11.5, "mean_absolute_difference_in_changes_between_members_as_percent_of_their_mean_size": 5.4}, "HISS against HSE06": {"on_each_member's_sign": {"agree": 2, "disagree": 0}, "on_each_pair's_order": {"agree": 1, "disagree": 0}, "mean_difference": 0.29, "mean_absolute_difference_as_percent_of_the_mean_size": 22.2, "mean_absolute_difference_in_changes_between_members_as_percent_of_their_mean_size": 16.2}, "r²SCAN against HSE06": {"on_each_member's_sign": {"agree": 2, "disagree": 0}, "on_each_pair's_order": {"agree": 1, "disagree": 0}, "mean_difference": -0.375, "mean_absolute_difference_as_percent_of_the_mean_size": 28.7, "mean_absolute_difference_in_changes_between_members_as_percent_of_their_mean_size": 13.5}}}, {"quantity": "the classical barrier to capturing an electron, in eV, where the level is in the gap and the curves give one under 2.5", "methods_and_checks": ["DFT, in supercells of 120 to 224 sites, with the screened hybrid HSE06, r²SCAN with 1/ε∞ of exact exchange (DD-r²SCAN), the middle-range hybrid HISS and plain r²SCAN. Each has its own band edges and its own curves, along the line between the two charges' minima. A small v is a vacancy. These missed their lab check: half of 16 in HSE06 were 0.12 to 2.3 eV where the measured activation energy is under 0.09, so a high one doesn't show that the real capture is slow."], "members": [{"member": "Mg_In–F_i", "note": "It lies on site 1 of In's 2 kinds (6 O at a mean 2.18 Å in the crystal). Its own record has further notes.", "DD-r²SCAN": 0.05, "HISS": 0.05}, {"member": "Mg_In–Mg_In", "note": "It lies on site 1 of In's 2 kinds (6 O at a mean 2.18 Å in the crystal) and site 2 of In's 2 kinds (6 O at a mean 2.19 Å in the crystal). -1 is never the stable charge. Its own record has further notes.", "HSE06": 0.0, "DD-r²SCAN": 0.0, "HISS": 0.0, "r²SCAN": 0.0}]}, {"quantity": "the classical barrier to capturing a hole, in eV, where the level is in the gap and the curves give one under 2.5", "methods_and_checks": ["DFT, in supercells of 120 to 224 sites, with the screened hybrid HSE06, r²SCAN with 1/ε∞ of exact exchange (DD-r²SCAN), the middle-range hybrid HISS and plain r²SCAN. Each has its own band edges and its own curves, along the line between the two charges' minima. A small v is a vacancy. These missed their lab check: half of 16 in HSE06 were 0.12 to 2.3 eV where the measured activation energy is under 0.09, so a high one doesn't show that the real capture is slow."], "members": [{"member": "Mg_In–F_i", "note": "It lies on site 1 of In's 2 kinds (6 O at a mean 2.18 Å in the crystal). Its own record has further notes. HSE06's, HISS's and r²SCAN's rest on an extended curve.", "r²SCAN": 0.04}, {"member": "Mg_In–Mg_In", "note": "It lies on site 1 of In's 2 kinds (6 O at a mean 2.18 Å in the crystal) and site 2 of In's 2 kinds (6 O at a mean 2.19 Å in the crystal). -1 is never the stable charge. Its own record has further notes. HSE06's, HISS's and r²SCAN's rest on an extended curve.", "r²SCAN": 0.06}]}]}